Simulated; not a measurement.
{"series": "Loss of F from GaFₙH₃₋ₙ as a radical, in the gas", "what_changes": "the number of F ligands, n", "about": "These values are gathered from the members' own records, and the series may have further members that aren't given here. A pair of members is compared in the methods that have both. The methods disagree on it if two put it in opposite orders, each by more than any stated margin, and it's otherwise too close to tell if one is within that margin. Signs are counted likewise. A percentage is null where the mean size is within the margin. Agreement between methods doesn't show that they're right.", "quantities": [{"quantity": "the reaction's enthalpy at 298 K, in kJ/mol", "methods_and_checks": ["Single points, in Gaussian bases, on PBE0-D3(BJ) structures, with shared vibrational and spin–orbit terms. CCSD(T) is in a triple-zeta basis, with MP2's correction to quadruple zeta. A member may never have been made. The check that follows covers only the members that are marked as within it. On 36 measured main-group bond enthalpies (nearly all to H, halogens or alkyls, and none of them to Ga or In), ωB97M-V is off by a mean of 10 kJ/mol (3.1%), and passes the marks that were set beforehand."], "members": [{"member": "GaH2F", "ωB97M-V": 550.9, "PBE0-D3(BJ)": 538.4, "r²SCAN-D4": 548.7, "ωB97M(2)": 554.7, "CCSD(T)": 555.6}, {"member": "GaHF2", "ωB97M-V": 527.7, "PBE0-D3(BJ)": 515.4, "r²SCAN-D4": 523.8, "ωB97M(2)": 531.5, "CCSD(T)": 536.4}, {"member": "GaF3", "ωB97M-V": 494.5, "PBE0-D3(BJ)": 483.6, "r²SCAN-D4": 491.0, "ωB97M(2)": 497.8, "CCSD(T)": 506.8}], "agreement": {"margin": 4.0, "all methods": {"on_each_member's_sign": {"agree": 3, "disagree": 0}, "on_each_pair's_order": {"agree": 3, "disagree": 0}}, "PBE0-D3(BJ) against ωB97M-V": {"on_each_member's_sign": {"agree": 3, "disagree": 0}, "on_each_pair's_order": {"agree": 3, "disagree": 0}, "mean_difference": -11.9, "mean_absolute_difference_as_percent_of_the_mean_size": 2.3, "mean_absolute_difference_in_changes_between_members_as_percent_of_their_mean_size": 2.8}, "r²SCAN-D4 against ωB97M-V": {"on_each_member's_sign": {"agree": 3, "disagree": 0}, "on_each_pair's_order": {"agree": 3, "disagree": 0}, "mean_difference": -3.2, "mean_absolute_difference_as_percent_of_the_mean_size": 0.6, "mean_absolute_difference_in_changes_between_members_as_percent_of_their_mean_size": 3.0}, "ωB97M(2) against ωB97M-V": {"on_each_member's_sign": {"agree": 3, "disagree": 0}, "on_each_pair's_order": {"agree": 3, "disagree": 0}, "mean_difference": 3.63, "mean_absolute_difference_as_percent_of_the_mean_size": 0.7, "mean_absolute_difference_in_changes_between_members_as_percent_of_their_mean_size": 0.9}, "CCSD(T) against ωB97M-V": {"on_each_member's_sign": {"agree": 3, "disagree": 0}, "on_each_pair's_order": {"agree": 3, "disagree": 0}, "mean_difference": 8.57, "mean_absolute_difference_as_percent_of_the_mean_size": 1.6, "mean_absolute_difference_in_changes_between_members_as_percent_of_their_mean_size": 13.5}}}, {"quantity": "the length of the bond that breaks, in Å", "methods_and_checks": ["Relaxed in PBE0-D3(BJ), in the DFT code. On 33 measured gas-phase bond lengths, PBE0-D3(BJ) is off by a mean of 0.009 Å (0.5%), and passes the marks that were set beforehand."], "members": [{"member": "GaH2F", "PBE0-D3(BJ)": 1.752}, {"member": "GaHF2", "PBE0-D3(BJ)": 1.732}, {"member": "GaF3", "PBE0-D3(BJ)": 1.715}]}]}